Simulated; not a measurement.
{"series": "Knocking atoms off bare TiC(100), along the normal", "what_changes": "the kicked atoms", "about": "These values are gathered from the members' own records, and the series may have further members that aren't given here. A pair of members is compared in the methods that have both. The methods disagree on it if two put it in opposite orders, each by more than any stated margin, and it's otherwise too close to tell if one is within that margin. Signs are counted likewise. A percentage is null where the mean size is within the margin. Agreement between methods doesn't show that they're right.", "quantities": [{"quantity": "the least kick that takes it off, in eV", "methods_and_checks": ["Molecular dynamics in r²SCAN in VASP, on few k-points, with each threshold found to within 3%. Where surfaces are compared, each has one site, chosen for its few bonds to the host, and beside a foreign atom if any is. It needn't be the easiest site. A group's atoms all get the same velocity, and the threshold for a recoil of just one of them could be quite different. A sample was searched again in other functionals. Three thresholds in r²SCAN were checked against electron-beam damage. A threshold's largest part is the energy to free an atom, which was checked by 24 elements' cohesive energies, without zero-point or spin–orbit terms. In r²SCAN those are a mean of 0.36 eV (6%) off, and the differences between elements 0.51 eV (25%), of which 94% have the right sign. The three thresholds meet the marks that were set beforehand, and those differences miss theirs, of 20%. Neither check has a surface of this sort, so it's unchecked."], "members": [{"member": "C from atom 56, with 5 bonds to Ti", "r²SCAN": 9.33}, {"member": "Ti from atom 48, with 5 bonds to C", "r²SCAN": 15.7}]}, {"quantity": "the frozen removal energy, in eV", "methods_and_checks": ["In VASP, on few k-points. The energy to take the kicked atoms far away with every atom frozen, theirs and the slab's, as single points on the r²SCAN structure. The slab and the free atoms are each neutral, and each the lowest that a few starting spins led to. The other methods start from r²SCAN's electronic states, and only rVV10 has long-range dispersion. Nothing relaxes, so it's more than a desorption energy. It can't be measured."], "members": [{"member": "C from atom 56, with 5 bonds to Ti", "r²SCAN": 9.01, "r²SCAN+rVV10": 9.14, "PBEsol": 9.55, "RPBE": 8.42}, {"member": "Ti from atom 48, with 5 bonds to C", "r²SCAN": 13.46, "r²SCAN+rVV10": 13.73, "PBEsol": 14.34, "RPBE": 12.71}], "agreement": {"margin": 0.1, "all methods": {"on_each_member's_sign": {"agree": 2, "disagree": 0}, "on_each_pair's_order": {"agree": 1, "disagree": 0}}, "r²SCAN+rVV10 against r²SCAN": {"on_each_member's_sign": {"agree": 2, "disagree": 0}, "on_each_pair's_order": {"agree": 1, "disagree": 0}, "mean_difference": 0.2, "mean_absolute_difference_as_percent_of_the_mean_size": 1.8, "mean_absolute_difference_in_changes_between_members_as_percent_of_their_mean_size": 3.1}, "PBEsol against r²SCAN": {"on_each_member's_sign": {"agree": 2, "disagree": 0}, "on_each_pair's_order": {"agree": 1, "disagree": 0}, "mean_difference": 0.71, "mean_absolute_difference_as_percent_of_the_mean_size": 6.3, "mean_absolute_difference_in_changes_between_members_as_percent_of_their_mean_size": 7.6}, "RPBE against r²SCAN": {"on_each_member's_sign": {"agree": 2, "disagree": 0}, "on_each_pair's_order": {"agree": 1, "disagree": 0}, "mean_difference": -0.67, "mean_absolute_difference_as_percent_of_the_mean_size": 6.0, "mean_absolute_difference_in_changes_between_members_as_percent_of_their_mean_size": 3.6}}}]}